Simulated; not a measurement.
{"formula": "BiSbTe3", "space_group": "P2/m", "property": "point defect", "of": {"defect": "Te vacancy", "site": ["Te", "2n", 0.2762, 0.5, 0.3593]}, "method": {"name": "HSE06 supercell at one k-point, with the atoms relaxed from where r²SCAN+rVV10 left them after a search in PBEsol, and corrected for its size, with r²SCAN+rVV10's changes of energy in a larger supercell of 100 atoms", "program": "VASP 6.6.1, with our DFT code for the band gap and the permittivities, and pydefect 0.10.1 for the correction", "known_error": "Seven anion vacancies' levels were 0.5 eV from measured ones on average; those tests had no larger supercell and no relaxation in the hybrid."}, "notes": ["An element's sites are numbered in the order in which the structure lists them.", "The remaining notes are on the crystal's structure and ground state.", "The ground state's two gaps alone don't show whether spin–orbit coupling has inverted the bands.", "Without spin–orbit coupling, the gap in r²SCAN+rVV10 of a compound of Pb, Bi or Po can be far wider than the real one, as it is in PbTe and Bi₂Te₃.", "With spin–orbit coupling a gap in r²SCAN+rVV10 is usually too narrow, unless the bands are inverted, so it needn't be nearer the real one than the gap without."], "caution": "Some of these results are doubtful; see the notes after them.", "values": {"host_band_gap_eV": 0.64, "stable_charges": null, "transition_levels": [{"charges": "+2/0", "above_valence_band_eV": null, "below_conduction_band_eV": null}]}, "structure": {"cell": {"a": 7.521, "b": 4.338, "c": 10.715, "beta": 103.49}, "sites": [["Bi", "2m", 0.3964, 0, 0.1946], ["Sb", "2n", 0.1015, 0.5, 0.8087], ["Te", "1a", 0, 0, 0], ["Te", "1e", 0.5, 0.5, 0], ["Te", "2m", 0.207, 0, 0.6467], ["Te", "2n", 0.2762, 0.5, 0.3593]], "relaxed_in": "r²SCAN+rVV10", "starting_structure": "an ordered model of a disordered alloy, made by putting other elements into a structure from the Materials Project or the Crystallography Open Database and relaxing it with the learned potential PET-OMat"}, "ground_state": {"method": "r²SCAN+rVV10", "program": "our DFT code", "energy_above_hull_meV_per_atom": 0, "magnetic_order": "none"}, "notes_on_the_results": {"notes": ["Charges from +2 to 0 were calculated, in a supercell of 50 atoms whose images lie 11.5 Å apart. There, at one mean-value k-point, away from Γ, VASP relaxed 21 defect structures with PBEsol, and then, with r²SCAN+rVV10, the best at each charge that the defect held. A relaxation stops, often at its first step in the second functional, once it is predicted to gain under 4 meV more in the first or 8 meV in the second, and that gain is counted. One that runs out of steps may have up to 50 meV left. The size correction (after Kumagai and Oba) uses a static permittivity of 23 to 154 by axis, from our DFT code's perturbation theory with r²SCAN. That functional gives this crystal a direct gap of only 0.49 eV, so the permittivity is a rough one, from a coarse k-mesh that avoids the points of high symmetry. Each of three sites of Te had its own search through the charges. The numbers here are for the site Te4, on which the defect costs least in r²SCAN+rVV10, to within 0.1 eV, in mid-gap. Of the four sites that Te has, only three were calculated.", "VASP then relaxed the perfect cell and two of the defect's structures in HSE06, on the same lattice but without dispersion forces. The perfect cell's atoms moved by up to 0.06 Å, which gained 0.09 eV, and the defect's structures were given the same moves beforehand. The valence-band top is the perfect cell's highest level, moved by r²SCAN's step from its k-point to the true top. The gap of 0.64 eV is HSE06's by our DFT code on r²SCAN's structure, plus the 0.01 eV by which relaxing widened it at the cell's k-point. These values leave out spin–orbit coupling, which narrows the ground state's gap by 0.37 eV.", "With r²SCAN+rVV10, VASP also relaxed the states that are stable or nearly so in a larger supercell, of 100 atoms whose images lie 15.1 Å apart, and corrected them likewise. That changed their energies by +0.20 eV at +2 and −0.02 eV at 0. HSE06 wasn't run in that cell, and its energies at those charges are given the same changes.", "As the Fermi level rises through the gap, the defect's charge seems to go from +2 to 0. (+2/0) isn't settled: at a charge of +1, not every starting structure settled in the search for a distortion that traps its electron. Whatever that state's energy, the charges +2 and 0 cross 0.33 eV above the valence-band top and 0.31 eV below the conduction-band bottom. The charge of 0 may not be stable at all, since the state at a charge of +1 may lie lower. No negative state was found to be stable in the gap.", "Counting from the valence-band top, the study from r²SCAN+rVV10's energies, in HSE06's gap of 0.63 eV on r²SCAN's structure, has (+2/0) unsettled at 0.22 eV.", "At a charge of +2, its nearest Sb (at first 2.95 Å away) moves about 0.3 Å outwards, and its 2 nearest Bi (at first 3.05 Å away) move about 0.25 Å outwards. At a charge of 0, its nearest Sb (at first 2.95 Å away) moves about 0.4 Å inwards, and its 2 nearest Bi (at first 3.05 Å away) move by up to 0.2 Å outwards and 0.3 Å inwards.", "The defect's own relaxation in HSE06 gained 0.04 eV at +2 and 0.18 eV at 0.", "No run was made at a negative charge, since the search stops where PBEsol shows no level of the defect's own for more electrons, so such a state isn't ruled out. Not every starting structure settled in the search for a distortion that traps an electron at a charge of +2, so a lower state at a charge of +1 may have been missed.", "The levels on the other sites are only for information, and are from r²SCAN+rVV10's energies in the first supercell, counted from HSE06's valence-band top. On Te1 it costs 0.03 eV less in mid-gap, and has (+2/0) at 0.42 eV. On Te2 it costs 0.13 eV more in mid-gap, and has (+2/0) at 0.45 eV.", "The study in r²SCAN has these doubts, which the hybrid hasn't tested. A separate search, for the crystal's doping limits, found this defect lower in the first supercell, with a formation energy at the valence-band top of 2.57 eV at a charge of −2, though perhaps on another site. So a stable charge or a level may be missing or wrong here."]}, "run_times": {"this_property": ["Our DFT code, r²SCAN single point, 2 runs (10 atoms): 9 s (30 k-points) and 19 s (120 k-points) on 4 vCPUs (AMD EPYC).", "Our DFT code, r²SCAN single point with band energies (10 atoms, 72 k-points, bands at 124 k-points): 15 s on 16 vCPUs (AMD EPYC).", "Our DFT code, r²SCAN single point with band energies, 3 runs (10 atoms): from 14 s (70 k-points, bands at 4 k-points) to 20 s (72 k-points, bands at 33 k-points) on 4 vCPUs (AMD EPYC), summing to 49 s.", "Our DFT code, HSE06 single point with band energies (10 atoms, 50 k-points, bands at 7 k-points): 4.8 min on 16 vCPUs (AMD EPYC).", "Our DFT code, r²SCAN DFPT permittivity and Born charges with their ground state (10 atoms, 30 k-points): 2.0 min on 16 vCPUs (AMD EPYC).", "Our DFT code, r²SCAN DFPT Γ-point phonons with their ground state (10 atoms, 30 k-points): 6.3 min on 16 vCPUs (AMD EPYC).", "pydefect, finite-size charge corrections, 17 runs: 2 to 3 s each on 4 vCPUs, summing to 35 s.", "Its runs, timed or not, include those on the perfect crystal, and the semilocal search for the defect's structures."]}}